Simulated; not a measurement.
{"material": "amorphous SiO₂/largely crystalline HfO₂ with an oxide layer of Be, at 3.6×10¹⁴ cations/cm²", "family": "thinner and thicker dipole layers between amorphous silica and largely crystalline hafnia", "design": {"dopant": "Be", "codopant": null, "share": 50, "cations": 4}, "added_cations_1e14_per_cm2": {"Be": 3.63}, "method": "Learned potentials made this structure. NEP89 quenched the two films, and PET-MAD relaxed them, and then, with every mass set to 25 u, melted the middle of the stack at 5000 K, held it at 3200 K for 4.5 ps, cooled it to 1400 K in 9 ps and then to 100 K, and relaxed it. r²SCAN at 500 eV (PAW, Γ point, dipole correction) then relaxed it for up to 12 steps, towards 0.12 eV/Å. Atoms tagged 0 stayed where the potentials put them, and those tagged 2 moved as one body. The undoped stacks' and crystalline oxides' values were calculated beforehand in the DFT code, with the same PAW files. A threshold shift is the vacuum step of a blank, which is the same stack with a layer of HfO₂, less this stack's. The blank's layer has as many cations as this one. What HSE06 adds to the blank is taken from a blank with eight. No cell was tested for whether bonds still join the silica to the hafnia.", "check_against_measurements": "At this dose the method failed its check. With La, Al and Y, mean shifts from the blank were 0.165 V off, where predicting no shift gives 0.166, though the three came out in the measured order. From the stack with no layer, which wasn't the check's zero, they were 0.05 V off. The measured values were interpolated or scaled from other doses, and the other elements and quantities are unchecked at this one. No measured shift was compared for Be.", "limits": "There is no silicon channel, gate metal or fixed charge, and the layer was put at the interface by hand. The potentials have no explicit long-range electrostatics. PET-MAD's energies favour large dipoles more than r²SCAN's do, so it probably exaggerates differences between layers. The slab's free faces can set its gap. The melt's height is fixed by an assumed volume for each oxide, which the added thickness mostly repeats.", "note": "This is one small glass. Its step scatters from glass to glass by 0.6 to 1.2 V, depending on the layer, so only the mean of many is a prediction. A state's shares are as the DFT code divides it among the atoms, and another division would give other shares.", "zero_of_the_shifts": "The blank only adds HfO₂ to HfO₂, which should shift nothing, yet its vacuum step lies 0.21 ± 0.05 V from that of the stack with no layer, for an unknown cause. So the zero of these shifts is unsure by about that much, and those from the blank were mostly more negative than the measured ones.", "threshold_shift_of_all_cells_V": {"mean": 0.007, "standard_error": 0.064, "cells": 128, "mean_from_the_stack_with_no_layer": 0.22}, "r2SCAN": {"vacuum_step_hafnia_less_silica_eV": -2.028, "slab_gap_eV": 4.124, "highest_filled_state_shares": {"O": 0.94, "Si": 0.0, "Hf": 0.05, "Be": 0.0}, "lowest_empty_state_shares": {"O": 0.4, "Si": 0.0, "Hf": 0.6, "Be": 0.0}, "threshold_shift_V": 0.163, "largest_force_left_eV_per_angstrom": 0.05, "dopants": {"Be": {"effective_coordination_number": 3.45, "oxygen_bond_angstrom": 1.594, "share_of_its_oxygens_on_Si": 0.23, "share_of_its_oxygens_on_Hf": 1.0}}, "Si_O_Si_bridges": 44, "oxygens_on_one_Si": 8, "O_O_bonds": 0}, "structure_from_the_learned_potentials": {"cell_angstrom": [10.5, 10.5, 27.0], "elements": "O Si O O Si Si O O O O O Si O Si O Si O O Si O O O O Si Si O Si O Si O Si O O O Si Si O O Si O O O Si O Si O Si Si Si O O O Si Si O O O Si O O O O O O O Si O O O O O O O O O Hf Hf O O O O O O O O Hf O O O O O O O Hf O O O O O O Hf Hf O O O O Hf O Hf Hf O O O Hf Hf O O O O Hf O O O Hf O Hf O O O Hf Hf Hf O Hf O Hf O Hf Hf Hf Hf O O Hf Be Be Be O O O Be O", "tags": "10000011001001100010110110111100101010111001000100110000111000100000101021221112222212211222121221111221111112211112122111212222222222111122111111111111", "positions_angstrom": [[8.389, 9.458, 9.57], [5.124, 1.172, 6.164], [5.323, 3.706, 8.502], [8.865, 1.651, 5.866], [7.66, 2.62, 6.385], [10.136, 1.412, 6.837], [7.948, 1.343, 12.251], [3.516, 0.425, 10.62], [8.237, 4.099, 6.133], [4.528, 6.225, 8.508], [0.046, 8.328, 12.212], [8.641, 9.618, 7.993], [7.549, 8.554, 5.142], [5.245, 8.538, 14.155], [2.895, 2.913, 12.164], [0.167, 6.698, 8.528], [8.772, 8.165, 7.291], [3.753, 8.69, 8.969], [2.83, 10.009, 9.445], [9.89, 0.076, 7.715], [9.764, 4.239, 10.058], [5.382, 1.417, 12.631], [0.75, 8.021, 7.731], [9.585, 7.263, 11.482], [0.883, 9.647, 11.782], [2.434, 0.303, 8.027], [7.244, 8.757, 10.499], [8.059, 7.772, 11.473], [2.288, 3.689, 10.862], [3.369, 4.379, 9.928], [5.025, 7.752, 8.552], [9.002, 6.321, 5.323], [6.261, 1.813, 10.208], [10.246, 2.674, 7.865], [9.443, 1.627, 11.768], [6.013, 2.256, 8.698], [10.471, 0.453, 12.128], [3.163, 4.462, 7.104], [10.328, 2.838, 9.443], [1.318, 4.791, 11.56], [6.45, 9.9, 11.3], [3.552, 1.296, 5.783], [1.809, 5.321, 6.802], [2.108, 9.832, 12.815], [9.44, 5.14, 6.351], [1.423, 5.681, 8.355], [2.34, 0.419, 6.418], [10.22, 4.497, 11.611], [8.935, 7.883, 5.683], [7.305, 10.165, 7.269], [1.437, 9.545, 10.241], [9.933, 3.081, 12.384], [4.047, 4.688, 8.496], [1.264, 8.144, 6.182], [5.156, 1.198, 7.801], [0.493, 4.634, 6.082], [6.22, 7.893, 9.62], [6.511, 1.001, 11.592], [9.44, 1.696, 10.147], [9.471, 5.82, 7.829], [0.996, 1.225, 6.012], [10.416, 8.448, 5.279], [9.541, 5.814, 12.226], [2.024, 6.709, 5.936], [6.22, 2.295, 5.673], [6.49, 9.203, 6.221], [7.465, 2.416, 7.99], [5.609, 8.139, 7.076], [10.217, 7.076, 10.002], [2.268, 9.375, 5.895], [1.374, 2.694, 9.954], [5.518, 10.246, 5.486], [4.475, 4.983, 21.808], [2.351, 10.131, 15.559], [6.959, 10.232, 20.041], [8.434, 3.232, 21.427], [9.382, 6.729, 17.667], [2.73, 3.378, 16.817], [4.891, 7.867, 15.779], [1.709, 3.229, 20.042], [4.477, 8.481, 21.805], [6.956, 3.233, 20.045], [9.682, 3.241, 19.84], [4.477, 1.482, 21.805], [0.308, 8.337, 18.214], [5.844, 4.983, 20.335], [4.435, 10.234, 19.848], [2.868, 8.596, 17.787], [3.284, 1.137, 17.644], [1.71, 6.729, 20.044], [2.035, 1.477, 21.855], [9.729, 1.484, 21.794], [0.068, 10.273, 16.306], [0.596, 4.979, 20.327], [7.61, 6.72, 16.369], [7.289, 8.483, 21.856], [2.034, 4.977, 21.857], [0.27, 3.128, 16.035], [6.154, 2.889, 16.592], [0.429, 1.493, 18.185], [3.509, 0.899, 12.62], [0.599, 8.478, 20.324], [4.431, 6.734, 19.849], [5.365, 5.038, 18.068], [5.686, 8.474, 18.192], [5.593, 1.237, 18.278], [4.433, 2.941, 17.714], [2.528, 1.916, 14.369], [6.845, 8.629, 16.463], [0.6, 1.478, 20.324], [7.29, 1.481, 21.855], [4.257, 9.787, 13.879], [8.308, 1.804, 17.882], [9.233, 10.416, 17.751], [1.746, 1.394, 16.278], [2.035, 8.48, 21.855], [4.768, 7.286, 13.264], [6.958, 6.732, 20.045], [1.712, 10.23, 20.039], [6.625, 4.907, 16.514], [2.313, 4.71, 14.334], [2.34, 7.816, 14.716], [9.728, 4.984, 21.801], [9.718, 3.183, 17.776], [9.73, 8.48, 21.796], [8.435, 6.73, 21.428], [4.43, 3.237, 19.85], [9.682, 6.733, 19.84], [7.288, 4.982, 21.858], [3.18, 3.228, 21.434], [8.436, 10.23, 21.425], [5.847, 1.481, 20.334], [9.685, 10.233, 19.84], [3.182, 10.228, 21.431], [8.418, 8.544, 17.796], [3.695, 6.234, 14.582], [5.292, 5.163, 15.129], [4.157, 7.212, 17.767], [3.181, 6.728, 21.434], [5.848, 8.482, 20.333], [1.361, 8.572, 16.437], [7.387, 0.047, 16.648], [0.472, 4.939, 18.166], [1.391, 4.861, 16.253], [2.477, 3.291, 13.693], [4.301, 0.248, 18.36], [6.883, 1.474, 17.21], [0.23, 6.668, 16.169], [8.457, 4.736, 17.521], [3.008, 6.043, 16.601], [2.712, 9.297, 14.235], [6.762, 8.9, 14.447]]}, "structure_after_r2SCAN": {"cell_angstrom": [10.5, 10.5, 27.0], "elements": "O Si O O Si Si O O O O O Si O Si O Si O O Si O O O O Si Si O Si O Si O Si O O O Si Si O O Si O O O Si O Si O Si Si Si O O O Si Si O O O Si O O O O O O O Si O O O O O O O O O Hf Hf O O O O O O O O Hf O O O O O O O Hf O O O O O O Hf Hf O O O O Hf O Hf Hf O O O Hf Hf O O O O Hf O O O Hf O Hf O O O Hf Hf Hf O Hf O Hf O Hf Hf Hf Hf O O Hf Be Be Be O O O Be O", "tags": "10000011001001100010110110111100101010111001000100110000111000100000101021221112222212211222121221111221111112211112122111212222222222111122111111111111", "positions_angstrom": [[8.412, 9.439, 9.571], [5.124, 1.172, 6.164], [5.323, 3.706, 8.502], [8.865, 1.651, 5.866], [7.66, 2.62, 6.385], [10.136, 1.412, 6.837], [8.024, 1.28, 12.255], [3.585, 0.364, 10.544], [8.237, 4.099, 6.133], [4.528, 6.225, 8.508], [0.029, 8.312, 12.192], [8.641, 9.618, 7.993], [7.549, 8.554, 5.142], [5.483, 8.217, 13.86], [2.992, 2.716, 12.025], [0.167, 6.698, 8.528], [8.772, 8.165, 7.291], [3.753, 8.69, 8.969], [2.826, 9.983, 9.409], [9.89, 0.076, 7.715], [9.804, 4.189, 10.074], [5.478, 1.379, 12.649], [0.75, 8.021, 7.731], [9.591, 7.216, 11.48], [0.921, 9.591, 11.761], [2.434, 0.303, 8.027], [7.269, 8.725, 10.485], [8.06, 7.697, 11.44], [2.33, 3.588, 10.825], [3.372, 4.371, 9.923], [5.025, 7.752, 8.552], [9.002, 6.321, 5.323], [6.302, 1.798, 10.206], [10.246, 2.674, 7.865], [9.52, 1.573, 11.784], [6.013, 2.256, 8.698], [10.582, 0.432, 12.168], [3.163, 4.462, 7.104], [10.354, 2.792, 9.441], [1.374, 4.672, 11.576], [6.497, 9.875, 11.297], [3.552, 1.296, 5.783], [1.809, 5.321, 6.802], [2.206, 9.656, 12.731], [9.44, 5.14, 6.351], [1.423, 5.681, 8.355], [2.34, 0.419, 6.418], [10.27, 4.442, 11.62], [8.935, 7.883, 5.683], [7.305, 10.165, 7.269], [1.434, 9.538, 10.209], [9.961, 3.038, 12.406], [4.047, 4.688, 8.496], [1.264, 8.144, 6.182], [5.156, 1.198, 7.801], [0.493, 4.634, 6.082], [6.22, 7.892, 9.613], [6.586, 0.977, 11.581], [9.504, 1.635, 10.165], [9.471, 5.82, 7.829], [0.996, 1.225, 6.012], [10.416, 8.448, 5.279], [9.6, 5.769, 12.232], [2.024, 6.709, 5.936], [6.22, 2.295, 5.673], [6.49, 9.203, 6.221], [7.465, 2.416, 7.99], [5.609, 8.139, 7.076], [10.228, 7.044, 10.007], [2.268, 9.375, 5.895], [1.41, 2.631, 9.897], [5.518, 10.246, 5.486], [4.798, 4.548, 21.522], [2.699, 9.767, 15.391], [7.282, 9.797, 19.755], [8.757, 2.798, 21.142], [9.673, 6.301, 17.382], [3.044, 3.03, 16.614], [5.148, 7.536, 15.481], [2.032, 2.794, 19.756], [4.8, 8.046, 21.519], [7.279, 2.799, 19.759], [10.005, 2.806, 19.554], [4.8, 1.047, 21.519], [0.63, 7.89, 17.946], [6.167, 4.548, 20.049], [4.758, 9.8, 19.562], [3.219, 8.209, 17.574], [3.584, 0.759, 17.425], [2.033, 6.294, 19.758], [2.358, 1.042, 21.569], [10.052, 1.05, 21.508], [0.377, 9.826, 16.048], [0.919, 4.545, 20.041], [7.9, 6.29, 16.061], [7.612, 8.049, 21.57], [2.357, 4.542, 21.571], [0.568, 2.737, 15.789], [6.474, 2.458, 16.283], [0.73, 1.083, 17.907], [3.662, 0.685, 12.527], [0.922, 8.044, 20.039], [4.754, 6.3, 19.564], [5.675, 4.603, 17.774], [6.03, 8.041, 17.898], [5.916, 0.807, 17.985], [4.757, 2.531, 17.436], [2.75, 1.634, 14.213], [7.152, 8.205, 16.148], [0.922, 1.044, 20.038], [7.613, 1.047, 21.569], [4.475, 9.452, 13.575], [8.601, 1.375, 17.61], [9.529, 9.987, 17.466], [2.025, 1.005, 16.096], [2.358, 8.046, 21.57], [5.015, 6.957, 12.969], [7.281, 6.297, 19.76], [2.035, 9.795, 19.753], [6.914, 4.473, 16.194], [2.561, 4.409, 14.128], [2.594, 7.49, 14.417], [10.051, 4.55, 21.515], [9.98, 2.778, 17.501], [10.052, 8.046, 21.51], [8.758, 6.296, 21.143], [4.752, 2.803, 19.564], [10.005, 6.298, 19.554], [7.61, 4.547, 21.572], [3.503, 2.793, 21.148], [8.759, 9.796, 21.14], [6.17, 1.047, 20.048], [10.008, 9.798, 19.554], [3.505, 9.794, 21.145], [8.735, 8.116, 17.481], [3.959, 5.918, 14.307], [5.517, 4.817, 14.899], [4.481, 6.808, 17.498], [3.504, 6.294, 21.148], [6.17, 8.048, 20.047], [1.708, 8.16, 16.208], [7.702, -0.379, 16.355], [0.753, 4.524, 17.907], [1.684, 4.475, 16.019], [2.686, 3.005, 13.536], [4.61, -0.163, 18.087], [7.189, 1.046, 16.915], [0.51, 6.252, 15.896], [8.724, 4.326, 17.286], [3.25, 5.745, 16.336], [2.946, 8.987, 14.006], [7.008, 8.553, 14.145]]}, "run_times": ["melt and quench of 2 cells with the learned potential PET-MAD, 64 runs (152 atoms): 2,042 to 4,110 s each on 4 vCPUs (AMD EPYC, Intel Xeon).", "r²SCAN relaxation, 128 runs (152 atoms): 95 to 919 s each on 16 vCPUs (AMD EPYC, Intel Xeon).", "HSE06 single point, 4 runs (152 atoms): 384 to 696 s each on 16 vCPUs (AMD EPYC, Intel Xeon)."]}